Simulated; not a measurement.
{"formula": "Mg5Pt10Si16", "space_group": "F-43m", "property": "shifts of the vibrations at Γ with pressure", "method": {"name": "harmonic modes at Γ, from force constants by perturbation theory in r²SCAN, in cells with 2% less and more volume, with the shape and atoms relaxed", "program": "The DFT code, with our own scripts for the modes and their slopes", "known_error": "In our only test on a metal, Sb, the slope was nearly twice the measured one, while in 14 insulators without moments, half of 62 measured slopes, all under 10 cm⁻¹ per GPa, were met within 0.4."}, "notes": ["A Grüneisen parameter is −d ln ν/d ln V, and a slope is that times the frequency over the bulk modulus, both at zero pressure and 0 K.", "In our tests, two codes' Grüneisen parameters differed by up to 0.15 for lines above 170 cm⁻¹, and mostly by up to 0.4 for those from 90 to 150, and none under 90 was compared. For a line near 90 cm⁻¹ that pressure softens fast, they were −5.9 and −4.4.", "In our tests on 20 non-magnetic metals in r²SCAN, 1.5 times the k-points along each axis changed the highest line's Grüneisen parameter by 3% or less in 18, and by 10 and 14% in the other two.", "The k-points can move a metal's low modes far: in our tests a denser mesh raised one by half in one metal, and made a large imaginary one real in another.", "The values leave out spin–orbit coupling."], "caution": "Some of these results are doubtful; see the notes after them.", "structure": {"cell": {"a": 12.607}, "sites": [["Mg", "4a", 0, 0, 0], ["Mg", "16e", 0.3437, 0.3437, 0.3437], ["Pt", "16e", 0.1264, 0.1264, 0.1264], ["Pt", "24f", 0.268, 0, 0], ["Si", "16e", 0.5721, 0.5721, 0.5721], ["Si", "48h", 0.1834, 0.1834, 0.9559]], "relaxed_in": "r²SCAN", "starting_structure": "a measured one from the Crystallography Open Database"}, "values": {"highest_mode_slope_cm-1_per_GPa": 7.1, "highest_mode_gruneisen_parameter": 2.06, "least_gruneisen_parameter_of_modes_from_50_cm-1": 0.39, "modes": [{"frequency_cm-1": 70, "symmetry": "T2", "allowed_in": "Raman and infrared", "gruneisen_parameter": 0.9, "slope_cm-1_per_GPa": 0.5, "kinetic_energy_and_motion": "Pt 91%"}, {"frequency_cm-1": 73, "symmetry": "T1", "allowed_in": "neither Raman nor infrared", "gruneisen_parameter": 1.8, "slope_cm-1_per_GPa": 0.9, "kinetic_energy_and_motion": "Pt 97%"}, {"frequency_cm-1": 77, "symmetry": "T1", "allowed_in": "neither Raman nor infrared", "gruneisen_parameter": 2.4, "slope_cm-1_per_GPa": 1.3, "kinetic_energy_and_motion": "Pt 95%"}, {"frequency_cm-1": 86, "symmetry": "E", "allowed_in": "Raman", "gruneisen_parameter": 1.4, "slope_cm-1_per_GPa": 0.9, "kinetic_energy_and_motion": "Pt 91%"}, {"frequency_cm-1": 102, "symmetry": "T2", "allowed_in": "Raman and infrared", "gruneisen_parameter": 2.3, "slope_cm-1_per_GPa": 1.6, "kinetic_energy_and_motion": "Pt 99%"}, {"frequency_cm-1": 111, "symmetry": "A1", "allowed_in": "Raman", "gruneisen_parameter": 0.9, "slope_cm-1_per_GPa": 0.7, "kinetic_energy_and_motion": "Pt 100%"}, {"frequency_cm-1": 128, "symmetry": "T2", "allowed_in": "Raman and infrared", "gruneisen_parameter": 2.1, "slope_cm-1_per_GPa": 1.9, "kinetic_energy_and_motion": "Pt 96%"}, {"frequency_cm-1": 128, "symmetry": "T1", "allowed_in": "neither Raman nor infrared", "gruneisen_parameter": 1.7, "slope_cm-1_per_GPa": 1.5, "kinetic_energy_and_motion": "Pt 87%"}, {"frequency_cm-1": 128, "symmetry": "E", "allowed_in": "Raman", "gruneisen_parameter": 1.3, "slope_cm-1_per_GPa": 1.2, "kinetic_energy_and_motion": "Pt 85%, Si 15%"}, {"frequency_cm-1": 133, "symmetry": "T2", "allowed_in": "Raman and infrared", "gruneisen_parameter": 1.8, "slope_cm-1_per_GPa": 1.7, "kinetic_energy_and_motion": "Pt 87%"}, {"frequency_cm-1": 158, "symmetry": "A1", "allowed_in": "Raman", "gruneisen_parameter": 1.7, "slope_cm-1_per_GPa": 1.9, "kinetic_energy_and_motion": "Pt 99%"}, {"frequency_cm-1": 164, "symmetry": "T2", "allowed_in": "Raman and infrared", "gruneisen_parameter": 2.3, "slope_cm-1_per_GPa": 2.7, "kinetic_energy_and_motion": "Mg 95%"}, {"frequency_cm-1": 173, "symmetry": "T1", "allowed_in": "neither Raman nor infrared", "gruneisen_parameter": 2.41, "slope_cm-1_per_GPa": 2.9, "kinetic_energy_and_motion": "Si 83%; stretches Pt–Si"}, {"frequency_cm-1": 183, "symmetry": "A2", "allowed_in": "neither Raman nor infrared", "gruneisen_parameter": 1.86, "slope_cm-1_per_GPa": 2.4, "kinetic_energy_and_motion": "Si 100%; stretches Pt–Si"}, {"frequency_cm-1": 188, "symmetry": "T1", "allowed_in": "neither Raman nor infrared", "gruneisen_parameter": 1.19, "slope_cm-1_per_GPa": 1.6, "kinetic_energy_and_motion": "Si 95%; stretches Pt–Si"}, {"frequency_cm-1": 196, "symmetry": "T2", "allowed_in": "Raman and infrared", "gruneisen_parameter": 1.47, "slope_cm-1_per_GPa": 2.0, "kinetic_energy_and_motion": "Si 59%, Mg 32%"}, {"frequency_cm-1": 199, "symmetry": "T2", "allowed_in": "Raman and infrared", "gruneisen_parameter": 1.39, "slope_cm-1_per_GPa": 2.0, "kinetic_energy_and_motion": "Mg 67%, Si 20%"}, {"frequency_cm-1": 214, "symmetry": "T2", "allowed_in": "Raman and infrared", "gruneisen_parameter": 1.46, "slope_cm-1_per_GPa": 2.2, "kinetic_energy_and_motion": "Mg 47%, Si 46%"}, {"frequency_cm-1": 215, "symmetry": "E", "allowed_in": "Raman", "gruneisen_parameter": 2.15, "slope_cm-1_per_GPa": 3.3, "kinetic_energy_and_motion": "Mg 79%, Si 20%"}, {"frequency_cm-1": 217, "symmetry": "A1", "allowed_in": "Raman", "gruneisen_parameter": 1.71, "slope_cm-1_per_GPa": 2.6, "kinetic_energy_and_motion": "Mg 99%"}, {"frequency_cm-1": 222, "symmetry": "T1", "allowed_in": "neither Raman nor infrared", "gruneisen_parameter": 2.33, "slope_cm-1_per_GPa": 3.6, "kinetic_energy_and_motion": "Mg 76%, Si 20%"}, {"frequency_cm-1": 253, "symmetry": "T2", "allowed_in": "Raman and infrared", "gruneisen_parameter": 1.4, "slope_cm-1_per_GPa": 2.5, "kinetic_energy_and_motion": "Si 60%, Mg 32%"}, {"frequency_cm-1": 270, "symmetry": "E", "allowed_in": "Raman", "gruneisen_parameter": 1.66, "slope_cm-1_per_GPa": 3.2, "kinetic_energy_and_motion": "Si 66%, Mg 20%; stretches Pt–Si"}, {"frequency_cm-1": 294, "symmetry": "T1", "allowed_in": "neither Raman nor infrared", "gruneisen_parameter": 1.91, "slope_cm-1_per_GPa": 4.0, "kinetic_energy_and_motion": "Si 98%; stretches Pt–Si"}, {"frequency_cm-1": 318, "symmetry": "T2", "allowed_in": "Raman and infrared", "gruneisen_parameter": 1.43, "slope_cm-1_per_GPa": 3.2, "kinetic_energy_and_motion": "Si 91%; stretches Pt–Si"}, {"frequency_cm-1": 322, "symmetry": "T1", "allowed_in": "neither Raman nor infrared", "gruneisen_parameter": 1.12, "slope_cm-1_per_GPa": 2.5, "kinetic_energy_and_motion": "Si 91%; stretches Pt–Si"}, {"frequency_cm-1": 323, "symmetry": "E", "allowed_in": "Raman", "gruneisen_parameter": 1.8, "slope_cm-1_per_GPa": 4.1, "kinetic_energy_and_motion": "Si 94%; stretches Pt–Si"}, {"frequency_cm-1": 334, "symmetry": "T1", "allowed_in": "neither Raman nor infrared", "gruneisen_parameter": 1.52, "slope_cm-1_per_GPa": 3.6, "kinetic_energy_and_motion": "Si 96%; stretches Pt–Si"}, {"frequency_cm-1": 334, "symmetry": "T2", "allowed_in": "Raman and infrared", "gruneisen_parameter": 1.63, "slope_cm-1_per_GPa": 3.9, "kinetic_energy_and_motion": "Si 96%; stretches Pt–Si"}, {"frequency_cm-1": 396, "symmetry": "T2", "allowed_in": "Raman and infrared", "gruneisen_parameter": 1.32, "slope_cm-1_per_GPa": 3.7, "kinetic_energy_and_motion": "Si 95%; stretches Pt–Si"}, {"frequency_cm-1": 396, "symmetry": "A1", "allowed_in": "Raman", "gruneisen_parameter": 0.39, "slope_cm-1_per_GPa": 1.1, "kinetic_energy_and_motion": "Si 99%; stretches Si–Si"}, {"frequency_cm-1": 411, "symmetry": "A1", "allowed_in": "Raman", "gruneisen_parameter": 1.54, "slope_cm-1_per_GPa": 4.5, "kinetic_energy_and_motion": "Si 100%; stretches Pt–Si and Si–Si"}, {"frequency_cm-1": 413, "symmetry": "T2", "allowed_in": "Raman and infrared", "gruneisen_parameter": 1.52, "slope_cm-1_per_GPa": 4.5, "kinetic_energy_and_motion": "Si 97%; stretches Si–Si and Pt–Si"}, {"frequency_cm-1": 438, "symmetry": "E", "allowed_in": "Raman", "gruneisen_parameter": 1.09, "slope_cm-1_per_GPa": 3.4, "kinetic_energy_and_motion": "Si 97%; stretches Pt–Si"}, {"frequency_cm-1": 476, "symmetry": "E", "allowed_in": "Raman", "gruneisen_parameter": 1.7, "slope_cm-1_per_GPa": 5.7, "kinetic_energy_and_motion": "Si 99%; stretches Si–Si"}, {"frequency_cm-1": 482, "symmetry": "T2", "allowed_in": "Raman and infrared", "gruneisen_parameter": 1.82, "slope_cm-1_per_GPa": 6.2, "kinetic_energy_and_motion": "Si 100%; stretches Si–Si"}, {"frequency_cm-1": 487, "symmetry": "A1", "allowed_in": "Raman", "gruneisen_parameter": 2.06, "slope_cm-1_per_GPa": 7.1, "kinetic_energy_and_motion": "Si 100%; stretches Si–Si"}], "bulk_modulus_GPa": 141}, "ground_state": {"method": "r²SCAN", "program": "dft", "energy_above_hull_meV_per_atom": 0, "magnetic_order": "none"}, "notes_on_the_results": {"notes": ["If it's really a metal, free electrons largely hide the infrared lines.", "A separate calculation of its harmonic spectrum, by frozen waves, found no imaginary mode at its own wavevectors."]}, "run_times": {"this_property": ["r²SCAN relaxation in a fixed cell, 3 runs (31 atoms, 6×6×6 k-mesh): from 25 s (3 steps) to 39 s (4 steps) on 16 vCPUs (AMD EPYC), summing to 99 s.", "r²SCAN DFPT Γ-point phonons with their ground state, 3 runs (31 atoms, 6×6×6 k-mesh): 1.7 to 2.1 h each on 16 vCPUs (AMD EPYC), summing to 5.6 h.", "Together these used 91 vCPU-hours."]}}